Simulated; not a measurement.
{"formula": "Ti2FeRh9", "space_group": "P4/mmm", "property": "magnetic moments under pressure", "method": {"name": "r²SCAN, from cells of slightly less and more volume with the shape and atoms relaxed, at 0 K", "program": "dft", "known_error": "In our tests of r²SCAN on three strongly magnetic metals, the net moment's fall with pressure was within 12% of the measured one in two of them, but three times too small in YFe₂, and in 29 crystals whose d ln m/d ln V was 1 or more, another meta-GGA found no magnetic order in half, and typically differed by a factor of two in the rest."}, "notes": ["The remaining notes are on the crystal's structure and ground state.", "r²SCAN puts the magnetic metals Cr, Fe and Co too low in energy beside many of their compounds, so one that has been made can seem unstable, most of all where that element is among its competing phases.", "r²SCAN can give a metal moments that are too large, or that the real one lacks, and can choose the wrong order."], "structure": {"cell": {"a": 3.805, "c": 11.422}, "sites": [["Ti", "2g", 0, 0, 0.3323], ["Fe", "1a", 0, 0, 0], ["Rh", "1c", 0.5, 0.5, 0], ["Rh", "2e", 0, 0.5, 0.5], ["Rh", "2h", 0.5, 0.5, 0.3323], ["Rh", "4i", 0, 0.5, 0.1642]], "relaxed_in": "r²SCAN", "starting_structure": "a calculated one from the Alexandria database"}, "values": {"log_moment_slope_with_log_volume": 0.73, "hydrostatic_bulk_modulus_GPa": 249}, "ground_state": {"method": "r²SCAN", "program": "dft", "energy_above_hull_meV_per_atom": 7, "magnetic_order": "ferromagnetic"}, "notes_on_the_results": {"notes": ["With 2% less and more volume (steps of 0.02 in ln V), and the shape and atoms relaxed, in the same magnetic order, the pressure changes by +5.23 and −4.74 GPa, which is a bulk modulus of 249 GPa. Each 1% of volume changes a by 0.34% and c by 0.33%.", "The integral of the spin density's size, which is 0.40 μB per atom, changes by −1.46% when squeezed and by +1.47% when stretched, so d ln m/d ln V is 0.73. The net moment changes by −0.037 and +0.041 μB per formula unit."]}, "run_times": {"this_property": ["r²SCAN relaxation in a fixed cell, 5 runs (12 atoms, 486 k-points, spin-polarised): from 12 s (1 step) to 37 s (3 steps) on 16 vCPUs (Intel Xeon), summing to 2.4 min."]}}